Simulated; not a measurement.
{"material": "GaN with Lu on 16.7% of the cation sites, as a (0001) film at -2% biaxial strain", "series": ["GaN with 8 X on cation sites, in a cell of 48 formula units, as a film at -2% strain: the element X changes", "GaN with n Lu on cation sites, in a cell of 48 formula units, as a film at -2% strain: the number n changes", "GaN with 8 Lu on cation sites, in a cell of 48 formula units, as a film: the strain changes"], "method": "Plane-wave PAW DFT in our DFT code, with static nuclei, in a neutral periodic cell of 48 formula units, Ga40Lu8N48. Structures were searched with the learned potential PET-MAD, which also proposed the steps, and relaxed on r²SCAN+rVV10's forces at the k-point (¼, ¼, ¼). Values in r²SCAN, PBEsol and LDA are each relaxed again in that functional, on its own lattice, and HSE06's are single points on the r²SCAN+rVV10 structures. Energies, gaps and charges are taken on four k-points that include Γ, after a search for lower electronic states, which also tries spin in the main method, and in the others if the gap is narrow. A gap is between the last filled and the first empty level there, a defect's included. The smooth cutoff is centred at 570 eV, or 510 eV in HSE06. The film is a bulk cell with no surfaces, whose plane is held at this strain from the same composition's stress-free wurtzite phase (positive is tensile). Its height is free. The cations are in one fixed quasi-random arrangement. Coordinations are Hoppe's effective ones, with their weighted bond lengths. The layered structure is the wurtzite's own cell, relaxed with each column's mean buckling held at zero, so it needn't be a minimum. Two cells' levels are lined up by the mean electrostatic potential at their N atoms. There is no vibrational, surface or interface energy.", "known_errors": ["The checks against measurements give mean differences, for r²SCAN+rVV10 unless another method is named. Our marks were set beforehand. A value's is in brackets, and changes between compositions or stresses have to be within 50% of their size, with 80% going the right way.", "The lattice constant a, against AlScN and GaScN films: 0.8% off on 13 values (mark 1%); the changes are 31% off; 9 of 9 go the right way. This met our marks.", "The ratio c/a, against AlScN, AlBN, GaScN and ZnMgO films: 0.9% off on 20 values (mark 1.5%); the changes are 33% off; 12 of 12 go the right way. This met our marks.", "The HSE06 gap, against AlScN, AlBN, AlYN and ZnMgO films: 12% off on 13 values (mark 10%); the changes are 39% off; 7 of 8 go the right way. This missed our marks.", "The dopant's share past which rock salt is lower than wurtzite, against where it first appears in films: 33% off on 4 values (mark 25%). This missed our marks. It's 49% against 35 to 40% in AlScN, 37% against 58% in ZnMgO, and 19% against 30% in AlCrN.", "Other dopants weren't checked, nor the effects of vacancies or strain.", "VASP's r²SCAN+rVV10 differs by 1% on 7 energies (of 339 meV per formula unit on average).", "In undoped crystals, on 33 energies (of 350 meV per formula unit on average), the differences from the RPA are 3% for r²SCAN+rVV10, 5% for r²SCAN, 9% for PBEsol, 6% for LDA and 4% for HSE06.", "A doped cell's stress-free phases are searched twice, the second time harder. So a lower form may remain.", "Another quasi-random arrangement of the dopants changed 36 energies between phases by 5% on average, and 27 meV per formula unit at most."], "energy_over_the_wurtzite_phase_meV_per_formula_unit": {"layered hexagonal (held flat)": {"r²SCAN+rVV10": 554.2, "r²SCAN": 528.5, "PBEsol": 523.3, "LDA": 554.2, "HSE06": 540.9, "methods_agree_on_the_sign": "yes"}}, "lowest_of_these": {"r²SCAN+rVV10": "wurtzite", "r²SCAN": "wurtzite", "PBEsol": "wurtzite", "LDA": "wurtzite", "HSE06": "wurtzite"}, "changes": {"from": "GaN with Lu on 16.7% of the cation sites, as a (0001) film at 0% biaxial strain", "the layered hexagonal (held flat) phase's energy over the wurtzite phase's, in meV per formula unit": {"r²SCAN+rVV10": 98.9, "r²SCAN": 78.0, "PBEsol": 92.1, "LDA": 101.6, "HSE06": 78.5, "methods_agree_on_the_sign": "yes"}, "the wurtzite phase's gap, in eV": {"r²SCAN+rVV10": 0.15, "r²SCAN": 0.15, "PBEsol": 0.13, "LDA": 0.13, "HSE06": 0.17, "methods_agree_on_the_sign": "yes"}, "the wurtzite phase's last filled and first empty levels, in eV": {"HSE06": [-0.06, 0.11]}}, "phases": {"wurtzite": {"search": "PET-MAD relaxed 17 starts, of which 17 kept this phase, and r²SCAN+rVV10 refined 1.", "r²SCAN+rVV10": {"a_A": 3.2, "c_A": 5.31, "c_over_a": 1.659, "mean_u": 0.3742, "least_and_most_buckling_of_a_column_A": [0.45, 0.74], "volume_per_cation_site_A3": 23.54, "by_element": {"Ga": {"coordination": 4.0, "bond_A": 1.94, "bader_charge_e": 1.65}, "Lu": {"coordination": 4.0, "bond_A": 2.137, "bader_charge_e": 1.94}, "N": {"coordination": 3.8, "bond_A": 1.958, "bader_charge_e": -1.7}}, "mean_stress_in_the_plane_GPa": -7.4}, "r²SCAN": {"a_A": 3.207, "c_A": 5.321}, "PBEsol": {"a_A": 3.203, "c_A": 5.319}, "LDA": {"a_A": 3.173, "c_A": 5.272}, "gap_eV": {"r²SCAN+rVV10": 2.57, "r²SCAN": 2.57, "PBEsol": 2.11, "LDA": 2.34, "HSE06": 3.43}}, "layered hexagonal (held flat)": {"r²SCAN+rVV10": {"a_A": 3.2, "c_A": 5.54, "c_over_a": 1.731, "mean_u": 0.5, "least_and_most_buckling_of_a_column_A": [0.0, 0.0], "volume_per_cation_site_A3": 24.56, "by_element": {"Ga": {"coordination": 3.1, "bond_A": 1.842, "bader_charge_e": 1.64}, "Lu": {"coordination": 4.2, "bond_A": 2.141, "bader_charge_e": 1.97}, "N": {"coordination": 3.0, "bond_A": 1.864, "bader_charge_e": -1.7}}, "mean_stress_in_the_plane_GPa": -19.0}, "r²SCAN": {"a_A": 3.207, "c_A": 5.712}, "PBEsol": {"a_A": 3.203, "c_A": 5.582}, "LDA": {"a_A": 3.173, "c_A": 5.5}, "gap_eV": {"r²SCAN+rVV10": 2.13, "r²SCAN": 1.78, "PBEsol": 1.66, "LDA": 1.86, "HSE06": 2.97}, "last_filled_and_first_empty_levels'_shifts_from_the_wurtzite_phase_eV": {"HSE06": [0.22, -0.25]}}}, "r²SCAN+rVV10_structure_of_the_wurtzite_phase": {"cell_A": [[9.6, 0.0, 0.0], [0.0, 11.085, 0.0], [0.0, 0.0, 10.62]], "fractional_positions": {"Ga": "0.0011 0.0007 0.9992; 0.1636 0.2476 0.9984; 0.9983 0.1634 0.2482; 0.1621 0.4097 0.2473; 0.9951 0.0001 0.4992; 0.1590 0.2500 0.4981; 0.9982 0.1666 0.7491; 0.1635 0.4115 0.7525; 0.0053 0.5025 0.9961; 0.1588 0.7542 0.0024; 0.0014 0.6719 0.2490; 0.1603 0.9232 0.2469; 0.9962 0.5003 0.5054; 0.1579 0.7547 0.4987; 0.9977 0.6673 0.7486; 0.1587 0.9201 0.7529; 0.3294 0.9995 0.9998; 0.4992 0.2506 0.0042; 0.3300 0.1714 0.2452; 0.5061 0.4055 0.2486; 0.5048 0.2458 0.4943; 0.3299 0.1619 0.7522; 0.3298 0.4921 0.0116; 0.4999 0.7512 0.9987; 0.5012 0.9245 0.2521; 0.5057 0.7529 0.5061; 0.5007 0.9194 0.7497; 0.8340 0.2516 0.9943; 0.6699 0.1626 0.2540; 0.6732 0.9978 0.5001; 0.8341 0.2493 0.5046; 0.6686 0.1641 0.7440; 0.8389 0.4179 0.7518; 0.6662 0.5005 0.9987; 0.8403 0.7495 0.9957; 0.8386 0.9186 0.2528; 0.6733 0.4997 0.5086; 0.8352 0.7493 0.5051; 0.6732 0.6710 0.7507; 0.8387 0.9156 0.7467", "Lu": "0.3319 0.0034 0.4975; 0.5045 0.4052 0.7536; 0.3286 0.6705 0.2381; 0.3310 0.4951 0.4891; 0.3280 0.6715 0.7588; 0.6680 0.0019 0.9984; 0.8407 0.4133 0.2506; 0.6694 0.6727 0.2523", "N": "0.9977 0.0034 0.1836; 0.1605 0.2466 0.1824; 0.9958 0.1643 0.4352; 0.1428 0.4089 0.4290; 0.9984 0.0042 0.6841; 0.1648 0.2468 0.6858; 0.9988 0.1657 0.9336; 0.1666 0.4128 0.9377; 0.0171 0.5113 0.1777; 0.1499 0.7649 0.1818; 0.9971 0.6639 0.4359; 0.1499 0.9149 0.4288; 0.0034 0.5004 0.6903; 0.1494 0.7605 0.6816; 0.0028 0.6655 0.9320; 0.1647 0.9181 0.9378; 0.3312 0.0040 0.1891; 0.5038 0.2408 0.1874; 0.3301 0.1856 0.4271; 0.5223 0.4088 0.4338; 0.3283 0.9964 0.6999; 0.4973 0.2267 0.6754; 0.3328 0.1673 0.9387; 0.4966 0.4170 0.9542; 0.3346 0.4788 0.1970; 0.5025 0.7700 0.1767; 0.3326 0.6837 0.4446; 0.5151 0.9128 0.4347; 0.3237 0.4929 0.6894; 0.5128 0.7568 0.6882; 0.3285 0.6620 0.9668; 0.4857 0.9114 0.9311; 0.6707 0.9996 0.2008; 0.8326 0.2348 0.1775; 0.6721 0.1635 0.4387; 0.8340 0.4153 0.4537; 0.6711 0.9980 0.6885; 0.8338 0.2514 0.6889; 0.6644 0.1835 0.9260; 0.8367 0.4195 0.9389; 0.6583 0.4953 0.1791; 0.8473 0.7592 0.1785; 0.6688 0.6648 0.4548; 0.8350 0.9130 0.4386; 0.6801 0.5068 0.6914; 0.8366 0.7514 0.6881; 0.6683 0.6682 0.9380; 0.8480 0.9107 0.9286"}}, "run_times": ["one phase's search with PET-MAD, and its r²SCAN+rVV10 relaxations in our DFT code (96 atoms): 163 s on 4 vCPUs (AMD EPYC).", "one phase's search with PET-MAD, and its r²SCAN+rVV10 relaxations in our DFT code (96 atoms): 118 s on 8 vCPUs (AMD EPYC).", "one phase's r²SCAN+rVV10 relaxations in our DFT code as a clamped film, with starts and steps from PET-MAD (96 atoms): 260 s on 8 vCPUs (Intel Xeon).", "one route's r²SCAN+rVV10 relaxations and elastic bands in our DFT code, with starts and steps from PET-MAD (96 atoms): 2,105 s on 8 vCPUs (AMD EPYC).", "r²SCAN+rVV10 single points in our DFT code, with a search for lower electronic states and Bader charges (96 atoms): 1,029 s on 8 vCPUs (Intel Xeon).", "the phases, bands and saddle relaxed again in r²SCAN, in our DFT code, with steps from PET-MAD (96 atoms): 1,805 s on 8 vCPUs (Intel Xeon).", "r²SCAN single points in our DFT code, with a search for lower electronic states (96 atoms): 256 s on 8 vCPUs (Intel Xeon).", "the phases, bands and saddle relaxed again in PBEsol, in our DFT code, with steps from PET-MAD (96 atoms): 802 s on 8 vCPUs (AMD EPYC).", "PBEsol single points in our DFT code, with a search for lower electronic states (96 atoms): 112 s on 8 vCPUs (AMD EPYC).", "the phases, bands and saddle relaxed again in LDA, in our DFT code, with steps from PET-MAD (96 atoms): 1,442 s on 8 vCPUs (Intel Xeon).", "LDA single points in our DFT code, with a search for lower electronic states (96 atoms): 183 s on 8 vCPUs (Intel Xeon).", "HSE06 single points in our DFT code, with a search for lower electronic states (96 atoms): 35 s on one H100."]}